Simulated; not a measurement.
{"series": "Wet etching by H₃PO₄, with 4 further water molecules: Si–OSiH₃, with OH or CH₃ on the centre", "what_changes": "the number of CH₃ groups on the centre", "about": "These values are gathered from the members' own records, and the series may have further members that aren't given here. A pair of members is compared in the methods that have both. The methods disagree on it if two put it in opposite orders, each by more than any stated margin, and it's otherwise too close to tell if one is within that margin. Signs are counted likewise. A percentage is null where the mean size is within the margin. Agreement between methods doesn't show that they're right.", "quantities": [{"quantity": "the free-energy barrier at 25 °C, in kJ/mol, as the largest rise from the separate reactants, their complex or an intermediate", "methods_and_checks": ["Each cluster is a free molecule, whose name gives the bond that breaks after a dash, or as atoms 1 and 2 of its SMILES, and one step's rate isn't a film's etch rate. The functionals' values are def2-TZVPD single points by PySCF 2.15.1, in SMD water unless another continuum is named, on B3LYP-D4's structures, which a learned potential proposed, and with B3LYP-D4's vibrations. Any CCSD(T) is Psi4 1.11's DLPNO, with MP2's correction to the basis limit and ωB97M-V's solvation. The separate reactants are the cluster alone, and the etchant with its waters, each at 1 mol/L but for water, which is pure. Every method's barrier is along the path whose top is the lowest found by ωB97M-V, though it may start from a minimum beside that path, and every method's highest free energy is on that same path, which needn't be the lowest by the other methods. These calculations missed their check against measurements. ωB97M-V's barriers are 13 kJ/mol (17%) off on average for molecules in water, and order 49 of 53 clearly different pairs rightly, but its differences are about as far off as the measured ones are large. Against films' etch rates it's 27 kJ/mol (30%) off for Si, Ge and their compounds, and 44 (54%) too low for metals' oxides. It orders only 24 of 35 clear pairs of films rightly, and wrongly makes nitride faster than silica in dilute HF, and Ge slower than Si in H₂O₂."], "members": [{"member": "Si(OH)₃–OSiH₃", "note": "Associative.", "ωB97M-V": 72.1, "PBE0-D3(BJ)": 62.1, "r²SCAN-D4": 56.9, "LC-ωPBE-D3(BJ)": 64.7, "ωB97M-V in C-PCM": 75.9}, {"member": "Si(CH₃)(OH)₂–OSiH₃", "note": "Associative.", "ωB97M-V": 82.2, "PBE0-D3(BJ)": 72.0, "r²SCAN-D4": 67.2, "LC-ωPBE-D3(BJ)": 74.9, "ωB97M-V in C-PCM": 84.6}], "agreement": {"margin": 4.0, "all methods": {"on_each_member's_sign": {"agree": 2, "disagree": 0}, "on_each_pair's_order": {"agree": 1, "disagree": 0}}, "PBE0-D3(BJ) against ωB97M-V": {"on_each_member's_sign": {"agree": 2, "disagree": 0}, "on_each_pair's_order": {"agree": 1, "disagree": 0}, "mean_difference": -10.1, "mean_absolute_difference_as_percent_of_the_mean_size": 13.1, "mean_absolute_difference_in_changes_between_members_as_percent_of_their_mean_size": 2.0}, "r²SCAN-D4 against ωB97M-V": {"on_each_member's_sign": {"agree": 2, "disagree": 0}, "on_each_pair's_order": {"agree": 1, "disagree": 0}, "mean_difference": -15.1, "mean_absolute_difference_as_percent_of_the_mean_size": 19.6, "mean_absolute_difference_in_changes_between_members_as_percent_of_their_mean_size": 2.0}, "LC-ωPBE-D3(BJ) against ωB97M-V": {"on_each_member's_sign": {"agree": 2, "disagree": 0}, "on_each_pair's_order": {"agree": 1, "disagree": 0}, "mean_difference": -7.35, "mean_absolute_difference_as_percent_of_the_mean_size": 9.5, "mean_absolute_difference_in_changes_between_members_as_percent_of_their_mean_size": 1.0}, "ωB97M-V in C-PCM against ωB97M-V": {"on_each_member's_sign": {"agree": 2, "disagree": 0}, "on_each_pair's_order": {"agree": 1, "disagree": 0}, "mean_difference": 3.1, "mean_absolute_difference_as_percent_of_the_mean_size": 4.0, "mean_absolute_difference_in_changes_between_members_as_percent_of_their_mean_size": 13.9}}}, {"quantity": "the path's highest free energy above the separate reactants at 25 °C, in kJ/mol", "methods_and_checks": ["Each cluster is a free molecule, whose name gives the bond that breaks after a dash, or as atoms 1 and 2 of its SMILES, and one step's rate isn't a film's etch rate. The functionals' values are def2-TZVPD single points by PySCF 2.15.1, in SMD water unless another continuum is named, on B3LYP-D4's structures, which a learned potential proposed, and with B3LYP-D4's vibrations. Any CCSD(T) is Psi4 1.11's DLPNO, with MP2's correction to the basis limit and ωB97M-V's solvation. The separate reactants are the cluster alone, and the etchant with its waters, each at 1 mol/L but for water, which is pure. Every method's barrier is along the path whose top is the lowest found by ωB97M-V, though it may start from a minimum beside that path, and every method's highest free energy is on that same path, which needn't be the lowest by the other methods. These calculations missed their check against measurements. ωB97M-V's barriers are 13 kJ/mol (17%) off on average for molecules in water, and order 49 of 53 clearly different pairs rightly, but its differences are about as far off as the measured ones are large. Against films' etch rates it's 27 kJ/mol (30%) off for Si, Ge and their compounds, and 44 (54%) too low for metals' oxides. It orders only 24 of 35 clear pairs of films rightly, and wrongly makes nitride faster than silica in dilute HF, and Ge slower than Si in H₂O₂."], "members": [{"member": "Si(OH)₃–OSiH₃", "ωB97M-V": 72.1, "PBE0-D3(BJ)": 62.1, "r²SCAN-D4": 56.9, "LC-ωPBE-D3(BJ)": 64.7, "ωB97M-V in C-PCM": 75.9}, {"member": "Si(CH₃)(OH)₂–OSiH₃", "ωB97M-V": 82.2, "PBE0-D3(BJ)": 72.0, "r²SCAN-D4": 67.2, "LC-ωPBE-D3(BJ)": 74.9, "ωB97M-V in C-PCM": 84.6}], "agreement": {"margin": 4.0, "all methods": {"on_each_member's_sign": {"agree": 2, "disagree": 0}, "on_each_pair's_order": {"agree": 1, "disagree": 0}}, "PBE0-D3(BJ) against ωB97M-V": {"on_each_member's_sign": {"agree": 2, "disagree": 0}, "on_each_pair's_order": {"agree": 1, "disagree": 0}, "mean_difference": -10.1, "mean_absolute_difference_as_percent_of_the_mean_size": 13.1, "mean_absolute_difference_in_changes_between_members_as_percent_of_their_mean_size": 2.0}, "r²SCAN-D4 against ωB97M-V": {"on_each_member's_sign": {"agree": 2, "disagree": 0}, "on_each_pair's_order": {"agree": 1, "disagree": 0}, "mean_difference": -15.1, "mean_absolute_difference_as_percent_of_the_mean_size": 19.6, "mean_absolute_difference_in_changes_between_members_as_percent_of_their_mean_size": 2.0}, "LC-ωPBE-D3(BJ) against ωB97M-V": {"on_each_member's_sign": {"agree": 2, "disagree": 0}, "on_each_pair's_order": {"agree": 1, "disagree": 0}, "mean_difference": -7.35, "mean_absolute_difference_as_percent_of_the_mean_size": 9.5, "mean_absolute_difference_in_changes_between_members_as_percent_of_their_mean_size": 1.0}, "ωB97M-V in C-PCM against ωB97M-V": {"on_each_member's_sign": {"agree": 2, "disagree": 0}, "on_each_pair's_order": {"agree": 1, "disagree": 0}, "mean_difference": 3.1, "mean_absolute_difference_as_percent_of_the_mean_size": 4.0, "mean_absolute_difference_in_changes_between_members_as_percent_of_their_mean_size": 13.9}}}, {"quantity": "the free energy of the whole reaction with the neutral reagent, between separate molecules with no explicit water at 25 °C, in kJ/mol", "methods_and_checks": ["Each cluster is a free molecule, whose name gives the bond that breaks after a dash, or as atoms 1 and 2 of its SMILES, and one step's rate isn't a film's etch rate. The functionals' values are def2-TZVPD single points by PySCF 2.15.1, in SMD water unless another continuum is named, on B3LYP-D4's structures, which a learned potential proposed, and with B3LYP-D4's vibrations. Any CCSD(T) is Psi4 1.11's DLPNO, with MP2's correction to the basis limit and ωB97M-V's solvation. The separate reactants are the cluster alone, and the etchant with its waters, each at 1 mol/L but for water, which is pure.", "Against eight measured equilibria, ωB97M-V's net reactions are 28 kJ/mol (109%) too favourable for the four in which HF replaces a borate's OH, and 6 (47%) off on average for the rest."], "members": [{"member": "Si(OH)₃–OSiH₃", "ωB97M-V": 12.1, "PBE0-D3(BJ)": 12.0, "r²SCAN-D4": 12.3, "LC-ωPBE-D3(BJ)": 12.2, "CCSD(T)": 12.9, "ωB97M-V in C-PCM": 11.0}, {"member": "Si(CH₃)(OH)₂–OSiH₃", "ωB97M-V": 5.0, "PBE0-D3(BJ)": 4.6, "r²SCAN-D4": 5.5, "LC-ωPBE-D3(BJ)": 4.6, "CCSD(T)": 5.8, "ωB97M-V in C-PCM": 3.8}], "agreement": {"margin": 4.0, "all methods": {"on_each_member's_sign": {"agree": 1, "disagree": 0, "too_close_to_tell": 1}, "on_each_pair's_order": {"agree": 1, "disagree": 0}}, "PBE0-D3(BJ) against ωB97M-V": {"on_each_member's_sign": {"agree": 2, "disagree": 0}, "on_each_pair's_order": {"agree": 1, "disagree": 0}, "mean_difference": -0.25, "mean_absolute_difference_as_percent_of_the_mean_size": 2.9, "mean_absolute_difference_in_changes_between_members_as_percent_of_their_mean_size": 4.2}, "r²SCAN-D4 against ωB97M-V": {"on_each_member's_sign": {"agree": 2, "disagree": 0}, "on_each_pair's_order": {"agree": 1, "disagree": 0}, "mean_difference": 0.35, "mean_absolute_difference_as_percent_of_the_mean_size": 4.1, "mean_absolute_difference_in_changes_between_members_as_percent_of_their_mean_size": 4.2}, "LC-ωPBE-D3(BJ) against ωB97M-V": {"on_each_member's_sign": {"agree": 2, "disagree": 0}, "on_each_pair's_order": {"agree": 1, "disagree": 0}, "mean_difference": -0.15, "mean_absolute_difference_as_percent_of_the_mean_size": 2.9, "mean_absolute_difference_in_changes_between_members_as_percent_of_their_mean_size": 7.0}, "CCSD(T) against ωB97M-V": {"on_each_member's_sign": {"agree": 2, "disagree": 0}, "on_each_pair's_order": {"agree": 1, "disagree": 0}, "mean_difference": 0.8, "mean_absolute_difference_as_percent_of_the_mean_size": 9.4, "mean_absolute_difference_in_changes_between_members_as_percent_of_their_mean_size": 0.0}, "ωB97M-V in C-PCM against ωB97M-V": {"on_each_member's_sign": {"agree": 1, "disagree": 0, "too_close_to_tell": 1}, "on_each_pair's_order": {"agree": 1, "disagree": 0}, "mean_difference": -1.15, "mean_absolute_difference_as_percent_of_the_mean_size": 13.5, "mean_absolute_difference_in_changes_between_members_as_percent_of_their_mean_size": 1.4}}}]}